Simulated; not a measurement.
{"formula": "La2MgCo5B2", "space_group": "P4/mbm", "property": "electric field gradients and quadrupole couplings", "method": {"name": "r²SCAN", "program": "dft", "known_error": "In our tests on 74 crystals, none a known magnet or with a U, 83 quadrupole couplings lay typically 10% from the measured ones, but small ones can be far off, and in four salts with nearly degenerate d orbitals Fe's Mössbauer splittings were mostly 1.6 to 3 times too large."}, "notes": ["The gradients are for atoms at rest. Vzz is the tensor's principal value of largest size. A coupling is the size of eQVzz/h, for the isotope's tabulated quadrupole moment Q (Stone, IAEA, INDC(NDS)-0833, 2021). A site's number counts its element's sites in the structure's order.", "The remaining notes are on the crystal's structure and ground state.", "r²SCAN puts the magnetic metals Cr, Fe and Co too low in energy beside many of their compounds, so one that has been made can seem unstable, most of all where that element is among its competing phases.", "A non-collinear magnetic order, of which none was calculated, may be lower.", "r²SCAN can give a metal moments that are too large, or that the real one lacks, and can choose the wrong order."], "caution": "Some of these results are doubtful; see the notes after them.", "values": {"sites": {"La": {"Vzz_1e21_V_per_m2": 37.5, "asymmetry": 0.36, "isotope": "139La", "quadrupole_coupling_size_MHz": 187, "highest_NQR_line_MHz": 39.5}, "Mg": {"Vzz_1e21_V_per_m2": 0.45, "asymmetry": 0.42, "isotope": "25Mg", "quadrupole_coupling_size_MHz": 2.16, "highest_NQR_line_MHz": 0.627}, "Co1": {"Vzz_1e21_V_per_m2": -3.21, "asymmetry": 0.23, "isotope": "59Co", "quadrupole_coupling_size_MHz": 32.6, "highest_NQR_line_MHz": 6.95}, "Co2": {"Vzz_1e21_V_per_m2": 4.33, "asymmetry": 0.55, "isotope": "59Co", "quadrupole_coupling_size_MHz": 44.0, "highest_NQR_line_MHz": 9.13}, "B": {"Vzz_1e21_V_per_m2": 0.34, "asymmetry": 0.33, "Vzz_axis": "at right angles to c", "isotope": "11B", "quadrupole_coupling_size_MHz": 0.339, "highest_NQR_line_MHz": 0.172}}}, "structure": {"cell": {"a": 9.586, "c": 3.079}, "sites": [["La", "4g", 0.1803, 0.6803, 0], ["Mg", "2a", 0, 0, 0], ["Co", "2c", 0, 0.5, 0.5], ["Co", "8j", 0.0692, 0.2446, 0.5], ["B", "4g", 0.3854, 0.8854, 0]], "relaxed_in": "r²SCAN", "starting_structure": "a guess, made by putting other elements into a known structure and scaling its cell"}, "ground_state": {"method": "r²SCAN", "program": "dft", "energy_above_hull_meV_per_atom": 222, "magnetic_order": "ferrimagnetic", "kind_of_order_is_decided_in_this_method": false}, "notes_on_the_results": {"notes": ["By Löwdin's projections, B's p orbital along the axis of Vzz holds 0.87 electrons, and the two across it 0.94 each on average. These counts move charge from anions to cations, so they compare only between sites with like neighbours, and to about 0.03 electron. In our tests an imbalance of under 0.2 electron followed the gradient poorly.", "At La, Mg, Co1 and Co2, a coarser mesh of k-points may change the gradient by up to a quarter, or by 0.04 × 10²¹ V/m² where it is small.", "The gradients are those of the magnetic state, whose order, uneven filling of the orbitals or slight distortion can give a site a gradient or an asymmetry that the structure's symmetry forbids. Where it makes a site's atoms differ, the largest is given. Vzz runs from +2.67 to +4.33 at Co2. An NQR line leaves out the hyperfine field of that order, which would split it.", "The remaining notes are on the crystal's structure and ground state.", "The magnetic order is undecided, since the lowest states are too close to rank with confidence.", "In its magnetic order, a distortion strains the crystal by up to 0.2% and shifts atoms by up to 0.04 Å, which is averaged out in the structure that is given."]}, "run_times": {"this_property": ["r²SCAN single point with electric field gradients, 2 runs (20 atoms, spin-polarised): 3.9 min (320 k-points) and 6.5 min (650 k-points) on 16 vCPUs (Intel Xeon).", "r²SCAN single point (20 atoms, 320 k-points, spin-polarised): 7.3 min on 16 vCPUs (Intel Xeon).", "Together these used 4.7 vCPU-hours."]}}